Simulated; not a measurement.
{"formula": "Ca2IrIn8", "space_group": "P4/mmm", "property": "optical response and colour of a metal", "method": {"name": "r²SCAN", "program": "dft", "known_error": "In our tests on 21 metals, its reflectance near 633 nm missed the measured one by 4 percentage points in the median, but by 19 to 28 in copper, TiN and AuAl₂, and in an earlier test by 38 in VN."}, "notes": ["The spectrum is that of independent particles, without local fields or spin–orbit coupling. The free electrons' damping isn't calculated, but taken as 0.1 eV. The transitions between bands are smeared by 0.1 eV, and their lifetimes, which would smooth peaks and dips, are left out.", "A reflectance is a flat surface's at normal incidence, and the colour is that of its mirror reflection in daylight. They and ε are means over polarisations. The film is free-standing and has that mean ε, and the sunlight is AM1.5G. The sphere is far smaller than the wavelength, and a value for a range is a mean over photon energy.", "The lowest plasmon is taken as the first energy at which ε₁ rises through zero with an ε₂ under 2, or under 5 if that zero is sharp. The strongest peak of energy loss can lie far higher. Over 8 eV ε₁ often grazes zero, so the plasmon can be many eV wide, and another zero could have counted. Its energy hasn't been tested against measurement."], "structure": {"cell": {"a": 4.669, "c": 12.186}, "sites": [["Ca", "2g", 0, 0, 0.3062], ["Ir", "1a", 0, 0, 0], ["In", "2e", 0, 0.5, 0.5], ["In", "2h", 0.5, 0.5, 0.3056], ["In", "4i", 0, 0.5, 0.1218]], "relaxed_in": "r²SCAN", "starting_structure": "a calculated one from the Alexandria database"}, "values": {"unscreened_plasma_energy_of_free_electrons_eV": 4.74, "least_unscreened_plasma_energy_over_polarisations_eV": 3.82, "polarisation_of_plasmon_and_onset": "across c", "lowest_plasmon_eV": 11.86, "interband_onset_eV": null, "reflectance_percent": {"450 nm": 72, "550 nm": 73, "633 nm": 72, "650 nm": 72}, "permittivity_at_633_nm": {"ε1": -17, "ε2": 25}, "interband_ε2": {"0.5 eV": 78, "0.75 eV": 72, "1 eV": 62, "1.25 eV": 45, "1.5 eV": 39, "2 eV": 24, "3 eV": 7.5, "5 eV": 5.5}, "plasmonic_quality_−ε1/ε2_at_633_nm": 0.66, "colour_CIELAB": {"L*": 88, "a*": -2, "b*": 1, "C*": 2}, "sunlight_absorbed_by_an_opaque_piece_percent": 27, "daylight_through_a_10_nm_film_percent": 18, "width_of_hyperbolic_range_eV": 0.0, "absorption_of_a_small_sphere_in_water_um2_per_um3": {"400 to 700 nm": 15, "700 to 1350 nm": 3.0}, "mean_interband_ε2_from_800_to_2500_nm": 58}, "ground_state": {"method": "r²SCAN", "program": "dft", "energy_above_hull_meV_per_atom": 14, "magnetic_order": "none"}, "notes_on_the_results": {"notes": ["The free electrons' plasma energy is 4.74 eV (5.1 across c and 3.8 along c). The plasmon is given for light polarised across c, where the crystal conducts best. With the transitions between bands, the lowest plasmon lies at 11.86 eV, where that polarisation's ε₁ rises through zero and ε₂, with the free electrons' part, is 0.39.", "For light polarised across c, the ε₂ of the transitions between bands is already over 1 at 0.3 eV, the lowest energy that is looked at, so no onset is given. A clear window, in which it stays under 1 just above the plasmon, is looked for only where the plasmon lies under 5 eV.", "The absorption of a small sphere of it in water has no strong, clear peak between 0.5 and 5 eV, but rises to 99 μm² per μm³ by 5 eV. The sphere's plasmon needs ε₁ near −3.5 and a small ε₂.", "From 0.85 eV to 0.95 eV, ε₁ is negative for one polarisation and positive for another. But to count as hyperbolic it has to be larger in size than ε₂ in both, and no such range is 0.05 eV wide. Within that stretch it comes nearest at 0.92 eV, where ε is −26 + 66i across c and 1.9 + 77i along c."]}, "run_times": {"this_property": ["r²SCAN single point with independent-particle optics (11 atoms, 256 k-points, 89 empty bands, k·p interpolation between the k-points): 29 min on 4 vCPUs (AMD EPYC)."]}}